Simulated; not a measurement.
{"formula": "YIr2PdB", "space_group": "P4/mmm", "property": "Bader charges", "method": {"name": "r²SCAN, with Bader's analysis of the density", "program": "our DFT code", "known_error": "In our tests on over 100 crystals, our DFT code's and VASP's mean charges of an element differed by 0.01 e in the median, and by about 0.3 e at most, in perchlorates, where our DFT code's match a calculation with all the electrons."}, "notes": ["A Bader charge is not an oxidation state: in a salt it's usually smaller, and in an alloy it also counts how the atoms share the space.", "Our own script averages the atoms' charges, and gives any maximum of the density on a bond between two like atoms of a non-metal or metalloid to those atoms.", "Electrons between the atoms, as in an electride, count as an atom's unless the density has a maximum there.", "The values leave out spin–orbit coupling."], "structure": {"cell": {"a": 4.187, "c": 4.296}, "sites": [["Y", "1a", 0, 0, 0], ["Ir", "2e", 0, 0.5, 0.5], ["Pd", "1c", 0.5, 0.5, 0], ["B", "1d", 0.5, 0.5, 0.5]], "relaxed_in": "r²SCAN", "starting_structure": "a calculated one from the Alexandria database"}, "values": {"mean_charges_e": {"Y": 1.82, "Ir": -0.76, "Pd": -0.34, "B": 0.03}, "mean_basin_volumes_Å3": {"Y": 13.2, "Ir": 19.7, "Pd": 16.7, "B": 6.2}}, "ground_state": {"method": "r²SCAN", "program": "our DFT code", "energy_above_hull_meV_per_atom": 53, "magnetic_order": "none"}, "run_times": {"this_property": ["Our DFT code, r²SCAN single point with Bader charges (5 atoms, 1,134 k-points): 18 s on 4 vCPUs (AMD EPYC)."]}}